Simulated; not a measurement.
{"formula": "Ba2PtIrN2", "space_group": "Pmmm", "property": "electron–phonon coupling and superconductivity", "method": {"name": "Harmonic phonons and their coupling to the electrons by linear response in r²SCAN, without spin–orbit coupling, and then the isotropic Eliashberg equations, with an assumed μ* of 0.13, the conventional value (arXiv:cond-mat/9604124), which we take at the phonons' root mean square energy", "program": "dft", "known_error": "In our tests on 39 superconductors it gave 0.3 to 5.5 times the measured transition temperature, and typically 1.3 times, on 20 its λ was typically 1.5 times the value inferred from experiment, and a few metals that hardly superconduct, or don't, got transitions of up to 12 K."}, "notes": ["The mesh of phonons stands for a supercell 11 Å wide. The electrons' smearing of 0.4 eV, with which the phonons were calculated, can hide a weak charge-density wave. For the sums over the Fermi surface, the phonons and their coupling were interpolated onto a much denser mesh.", "Spin–orbit coupling is left out, which may matter with Pt and Ir.", "A transition temperature of zero means that none was found down to 0.1 K."], "caution": "Some of these results are doubtful; see the notes after them.", "values": {"electron_phonon_coupling_lambda": 0.11, "lambda_by_the_element_that_moves": {"Ba": 0.03, "Pt": 0.02, "Ir": 0.02, "N": 0.04}, "three_lowest_branches_share_of_lambda_percent": 18, "most_strongly_coupled_share_of_the_zone_that_gives_half_of_lambda_percent": 30, "superconducting_temperature_K": 0.0, "superconducting_temperature_at_other_mu_star_K": {"0.10": 0, "0.16": 0}, "superconducting_temperature_anisotropic_K": 0.0, "sommerfeld_coefficient_with_phonon_enhancement_mJ_per_K2_per_mol_of_formula_units": 4.5, "states_of_both_spins_at_fermi_level_per_eV_per_atom": 0.29, "plasma_energy_eV": 4.7, "root_mean_square_fermi_speed_1e6_m_per_s": 0.78, "coupling_weighted_logarithmic_mean_phonon_energy_meV": 22, "coupling_weighted_root_mean_square_phonon_energy_meV": 50, "lambda_times_mean_square_phonon_energy_meV2": 280, "phonon_energy_below_which_half_of_lambda_lies_meV": 15, "highest_phonon_energy_meV": 100}, "structure": {"cell": {"a": 3.786, "b": 3.844, "c": 8.588}, "sites": [["Ba", "2q", 0, 0, 0.2539], ["Pt", "1f", 0.5, 0.5, 0], ["Ir", "1h", 0.5, 0.5, 0.5], ["N", "1b", 0.5, 0, 0], ["N", "1g", 0, 0.5, 0.5]], "relaxed_in": "r²SCAN", "starting_structure": "a calculated one from the Open Quantum Materials Database"}, "ground_state": {"method": "r²SCAN", "program": "dft", "energy_above_hull_meV_per_atom": 57, "magnetic_order": "none"}, "notes_on_the_results": {"notes": ["With an eighth of the points on the mesh for the Fermi surface, λ comes out within 1%. The full mesh's density of states is within 3% of the converged one. The phonons' own mesh wasn't refined. At q = (0, 0, 0.5), q = (0, 0.5, 0), q = (0, 0.5, 0.5), q = (0.5, 0, 0.5), q = (0.5, 0.5, 0) and q = (0.5, 0.5, 0.5) in the reciprocal axes of the cell that is given, where a distortion would double the primitive cell, the phonons are merely interpolated, so an instability there could be missed.", "The remaining notes are on the crystal's structure and ground state.", "The crystal lies 57 meV per atom above another structure of this formula, one from our own calculations in space group I4/mmm."]}, "run_times": {"this_property": ["r²SCAN single point, 2 runs (6 atoms): 10 s (72 k-points) and 27 s (648 k-points) on 4 vCPUs (Intel Xeon).", "r²SCAN relaxation (6 atoms, 294 k-points, 2 steps): 20 s on 4 vCPUs (Intel Xeon).", "r²SCAN DFPT electron–phonon coupling with its ground state, Boltzmann resistivity and Eliashberg equations (6 atoms, 324 k-points, 12-point q-mesh, 6,144-point fine k- and q-mesh): 25 min on 60 vCPUs (Intel Xeon).", "Together these used 25 vCPU-hours."]}}